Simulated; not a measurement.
{"formula": "KGeBr3", "space_group": "P2_1/m", "property": "Bader charges", "method": {"name": "r²SCAN+rVV10, with Bader's analysis of the density", "program": "our DFT code", "known_error": "In our tests on over 100 crystals, our DFT code's and VASP's mean charges of an element differed by 0.01 e in the median, and by about 0.3 e at most, in perchlorates, where our DFT code's match a calculation with all the electrons."}, "notes": ["A Bader charge is not an oxidation state: in a salt it's usually smaller, and in an alloy it also counts how the atoms share the space.", "Our own script averages the atoms' charges, and gives any maximum of the density on a bond between two like atoms of a non-metal or metalloid to those atoms.", "The remaining notes are on the crystal's structure and ground state.", "The gap of a halide in r²SCAN+rVV10 is typically 25 to 35% too narrow, by our tests."], "structure": {"cell": {"a": 5.921, "b": 7.289, "c": 7.709, "beta": 105.79}, "sites": [["K", "2e", 0.1814, 0.25, 0.2981], ["Ge", "2e", 0.4328, 0.25, 0.8958], ["Br", "2e", 0.8451, 0.25, 0.8747], ["Br", "4f", 0.3074, 0.5042, 0.6749]], "relaxed_in": "r²SCAN+rVV10", "starting_structure": "a calculated one from the Materials Project"}, "values": {"mean_charges_e": {"K": 0.86, "Ge": 0.93, "Br": -0.6}, "mean_basin_volumes_Å3": {"K": 22.1, "Ge": 21.9, "Br": 38.7}}, "ground_state": {"method": "r²SCAN+rVV10", "program": "our DFT code", "energy_above_hull_meV_per_atom": 0, "magnetic_order": "none"}, "run_times": {"this_property": ["Our DFT code, r²SCAN+rVV10 single point with Bader charges (10 atoms, 120 k-points): 17 s on 16 vCPUs (Intel Xeon)."]}}